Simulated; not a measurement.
{"subject": "Segregation of Si in place of Ni to the Σ9 (221)[1-10] symmetric tilt boundary of NiAl (CsCl type)", "series": ["Guests in place of Ni at the Σ9 (221)[1-10] symmetric tilt boundary of NiAl (CsCl type), in which the guest changes", "Si in place of Ni at the grain boundaries of NiAl (CsCl type), in which the boundary changes"], "method": "Plane-wave PAW r²SCAN, at a cutoff of 480 eV, with no spin–orbit coupling, zero-point energy or entropy. The periodic cell has 168 sites and one guest for every 0.74 nm² of the boundary, 8.6 Å from its images. Its size is fixed, and its second boundary, whose atoms are held, is 13.9 Å away. The learned potential PET-MAD proposed forms at the boundary from 48 starts. r²SCAN relaxed 6 of those forms, mostly the likeliest to be lowest. The perfect crystal, in a cell of 128 sites, was searched likewise. Throughout, the perfect crystal included, the guest replaces one Ni atom. It may prefer another sort of site, which isn't compared here. A guest beside a vacancy wasn't tried, and a large one may lie lower there. Relaxations ran to 0.015 eV/Å, looser than the program's default, on 5 k-points with a Gaussian smearing of 0.25 eV. Each energy is a single point on 30 k-points, at a smearing of 0.15 eV, with a search for lower electronic states, extrapolated to no smearing. In those the program solves a few k-points and interpolates to the rest, which isn't its default, and the search's trials take a coarser mesh. The other cells' meshes are about as dense. The other methods are such single points on r²SCAN's lowest structures, scaled to their own volume of NiAl: PBEsol (360 eV, lengths × 0.9993) and RPBE (360 eV, lengths × 1.0186). Neighbours are an element's atoms up to 1.25 times as far as its nearest. A segregation energy is a form's energy less that of the guest's lowest form in the perfect crystal, so a negative one means that the boundary binds it. Whether the guest would dissolve or precipitate isn't tested.", "known_errors": "In our tests on 6 cases in conducting compounds, twice the area moved the lowest segregation energy by 0.03 eV on average (3% of the mean size, and at most 0.05 eV), and the change in the work of separation by 0.02 eV on average (2% of the mean size, and at most 0.03 eV). Harder searches on other potentials found a form over 0.05 eV lower, in the bulk or at the boundary, in 1 of 20 random cases, and on the faces in 1 of 20. The wider cells were of NiAl, RuAl and TiN, the searches were in those, ZrN and TaN, and neither had a silicide or an antisite.", "lab_check": "Too few measurements could be compared to pass or fail our segregation energies in conducting compounds. Against the only one, a loosely measured free energy in NiAl, r²SCAN bound the guest too strongly, by 438% of the measured size.", "clean_boundary": {"method": "r²SCAN", "crystal": "CsCl type", "sigma": 9, "disorientation_deg": 38.94, "energy_J_m2": 1.198, "excess_volume_A": 0.5, "roomiest_hole_radius_A": 2.11, "roomiest_hole_radius_in_the_bulk_A": 1.6, "repeat_in_coincidence_cells": 1, "found_by": "A search of 5,180 trials on interatomic potentials, ranked by the learned PET-MAD, varied the grains' slide, the boundary's number of atoms and its repeat, at the crystal's composition. r²SCAN relaxed the lowest candidates, and this is the lowest of those that ended soundly, or the simplest that ties with it. Another form lies within 3% of its energy."}, "in_the_perfect_crystal": [{"form": "in place of Ni", "r²SCAN": {"site_without_the_guest": {"neighbours": "8 Al at a mean 2.48 Å and 6 Ni at a mean 2.86 Å", "Voronoi_volume_A3": 11.7}, "guest_to_neighbours_A": {"Al": [2.57, 2.57, 2.57, 2.57, 2.57, 2.57, 2.57, 2.57], "Ni": [2.82, 2.82, 2.82, 2.83, 2.83, 2.83]}, "guest_Voronoi_volume_A3": 12.6, "largest_move_of_the_host_A": 0.1, "guest_Bader_charge_e": -1.78}}], "at_the_boundary": [{"form": "in place of Ni, 1.3 Å from the plane", "such_places_per_nm2": 4.06, "r²SCAN": {"site_without_the_guest": {"neighbours": "7 Al at a mean 2.54 Å and 4 Ni at a mean 2.56 Å", "Voronoi_volume_A3": 12.0}, "guest_to_neighbours_A": {"Ni": [2.26, 2.36, 2.48, 2.48], "Al": [2.52, 2.54, 2.69, 2.7, 2.77, 2.77, 2.86]}, "guest_Voronoi_volume_A3": 12.6, "largest_move_of_the_host_A": 0.21, "guest_Bader_charge_e": -1.23, "segregation_energy_eV": -1.77}}, {"form": "in place of Ni, 1.4 Å from the plane (the tightest site)", "such_places_per_nm2": 4.06, "r²SCAN": {"site_without_the_guest": {"neighbours": "7 Al at a mean 2.55 Å and 5 Ni at a mean 2.57 Å", "Voronoi_volume_A3": 11.5}, "guest_to_neighbours_A": {"Ni": [2.24, 2.32, 2.41, 2.41], "Al": [2.54, 2.54, 2.54, 2.7, 2.7, 2.83, 2.84]}, "guest_Voronoi_volume_A3": 11.6, "largest_move_of_the_host_A": 0.15, "guest_Bader_charge_e": -1.09, "segregation_energy_eV": -1.71}}, {"form": "in place of Ni, 2.8 Å from the plane", "such_places_per_nm2": 4.06, "r²SCAN": {"site_without_the_guest": {"neighbours": "7 Al at a mean 2.47 Å and 5 Ni at a mean 2.72 Å", "Voronoi_volume_A3": 11.8}, "guest_to_neighbours_A": {"Ni": [2.24, 2.45, 2.66, 2.67], "Al": [2.53, 2.6, 2.62, 2.62, 2.63, 2.66, 2.66]}, "guest_Voronoi_volume_A3": 12.6, "largest_move_of_the_host_A": 0.24, "guest_Bader_charge_e": -1.16, "segregation_energy_eV": -1.08}}, {"form": "in place of Ni, 1.6 Å from the plane (the roomiest site)", "such_places_per_nm2": 4.06, "r²SCAN": {"site_without_the_guest": {"neighbours": "8 Al at a mean 2.54 Å and 5 Ni at a mean 2.81 Å", "Voronoi_volume_A3": 12.2}, "guest_to_neighbours_A": {"Ni": [2.37, 2.37, 2.49], "Al": [2.52, 2.53, 2.53, 2.55, 2.72, 2.73, 2.84, 2.84]}, "guest_Voronoi_volume_A3": 12.8, "largest_move_of_the_host_A": 0.23, "guest_Bader_charge_e": -1.42, "segregation_energy_eV": -0.99}}, {"form": "in place of Ni, 2.7 Å from the plane", "such_places_per_nm2": 4.06, "r²SCAN": {"site_without_the_guest": {"neighbours": "7 Al at a mean 2.46 Å and 5 Ni at a mean 2.71 Å", "Voronoi_volume_A3": 11.7}, "guest_to_neighbours_A": {"Ni": [2.31, 2.57, 2.65, 2.67, 2.77], "Al": [2.55, 2.57, 2.62, 2.62, 2.62, 2.66, 2.66]}, "guest_Voronoi_volume_A3": 12.6, "largest_move_of_the_host_A": 0.22, "guest_Bader_charge_e": -1.29, "segregation_energy_eV": -0.94}}, {"form": "in place of Ni, 1.4 Å from the plane", "such_places_per_nm2": 4.06, "r²SCAN": {"site_without_the_guest": {"neighbours": "8 Al at a mean 2.53 Å and 4 Ni at a mean 2.68 Å", "Voronoi_volume_A3": 11.9}, "guest_to_neighbours_A": {"Ni": [2.41, 2.41, 2.54, 2.64], "Al": [2.49, 2.55, 2.55, 2.61, 2.63, 2.63, 2.84, 2.87]}, "guest_Voronoi_volume_A3": 12.3, "largest_move_of_the_host_A": 0.22, "guest_Bader_charge_e": -1.3, "segregation_energy_eV": -0.9}}], "lowest_form": {"segregation_energy_eV": {"r²SCAN": -1.77, "PBEsol": -1.64, "RPBE": -1.54}, "agreement": "The methods agree on the sign. In r²SCAN, PBEsol and RPBE the boundary binds the guest. They span 0.23 eV, or 13% of the largest."}, "cohesion": {"method": "The cell is parted at a weak cut, though not the weakest, by 13 Å of vacuum, with a dipole correction, and relaxed. The change in the work of separation is the guest's energy on the faces less that in its lowest form at the boundary (Rice and Wang's measure), so a positive one strengthens it and a negative one embrittles it. This is ideal brittle parting, with no plasticity, and it matters only as far as the guest gathers there. r²SCAN relaxed 3 of the potential's forms on the faces.", "lab_check": "Too few measurements could be compared to pass or fail our changes to cohesion in conducting compounds. r²SCAN had the right sign for 0 of 2 guests that mechanical tests find to strengthen NiAl's boundaries, or for 2 of 2 with the guest left where the cut finds it. No other compound was checked.", "with_the_guest_in_its_lowest_form_on_or_just_under_either_face": {"form": "in place of Ni, 0.3 Å beyond the outermost plane of a face that ends in Ni", "r²SCAN": {"site_without_the_guest": {"neighbours": "4 Al at a mean 2.38 Å and 3 Ni at a mean 2.57 Å"}, "guest_to_neighbours_A": {"Ni": [2.36, 2.36, 2.76], "Al": [2.53, 2.58, 2.59, 2.63]}, "largest_move_of_the_host_A": 0.21, "guest_Bader_charge_e": -0.88, "change_in_work_function_eV": 0.07, "segregation_energy_eV": -2.92}, "change_in_work_of_separation_eV_per_guest": {"r²SCAN": -1.16, "PBEsol": -1.07, "RPBE": -0.96}, "at_this_coverage": {"r²SCAN": {"J_m2": -0.25, "percent_of_the_clean_work": -6.2}}, "agreement": "The methods agree on the sign. In r²SCAN, PBEsol and RPBE it lowers the work of this parting, which may not be the easiest. They span 0.20 eV, or 17% of the largest."}, "with_the_guest_left_where_that_cut_finds_it": {"form": "in place of Ni, 0.4 Å beyond the outermost plane of a face that ends in Ni", "r²SCAN": {"site_without_the_guest": {"neighbours": "4 Al at a mean 2.41 Å and 2 Ni at a mean 2.56 Å"}, "guest_off_that_site_A": 0.4, "guest_to_neighbours_A": {"Ni": [2.36, 2.37], "Al": [2.49, 2.54, 2.85, 2.85]}, "largest_move_of_the_host_A": 0.16, "guest_Bader_charge_e": -0.93, "change_in_work_function_eV": 0.21, "segregation_energy_eV": -2.9}, "change_in_work_of_separation_eV_per_guest": {"r²SCAN": -1.13, "PBEsol": -1.06, "RPBE": -0.91}, "at_this_coverage": {"r²SCAN": {"J_m2": -0.25, "percent_of_the_clean_work": -6.1}}, "agreement": "The methods agree on the sign. In r²SCAN, PBEsol and RPBE it lowers the work of this parting, which isn't the easiest. They span 0.22 eV, or 19% of the largest."}}, "structure": {"about": "The lowest form at the boundary, relaxed in r²SCAN, in Å, from the guest outwards. The boundary is normal to z.", "cell": [[6.075, 6.075, 0.0], [-6.075, 6.075, 0.0], [0.0, 0.0, 27.729]], "atoms": "Si 0.00 0.00 0.00; Ni 0.00 0.54 2.19; Ni 0.00 -1.99 1.25; Ni -1.92 1.57 -0.04; Ni 1.92 1.57 -0.04; Al 0.00 1.89 -1.67; Al 0.00 -2.25 -1.18; Al -2.13 -0.64 1.51; Al 2.14 -0.64 1.51; Al 2.13 -0.13 -1.76; Al -2.13 -0.13 -1.76; Al 0.00 2.72 0.89; Al -2.02 1.96 2.63; Al 2.03 1.96 2.63; Al 0.00 -1.20 -3.67; Al 0.00 -1.39 3.63; Ni 4.04 0.02 -0.10; Ni -4.04 0.02 -0.10; Al -2.05 -3.46 0.86; Al 2.05 -3.46 0.86; Ni -2.03 2.21 -2.81; Ni 2.04 2.21 -2.81; Ni -2.01 -2.24 -2.91; Ni 2.01 -2.24 -2.91; Ni 0.00 -4.39 -0.04; Ni -2.02 -0.03 4.05; Ni 2.02 -0.03 4.05; Al -2.04 3.89 -1.09; Al 2.04 3.89 -1.09; Ni -2.02 -2.67 3.11; Ni 2.03 -2.67 3.11; Ni 0.00 3.41 3.15; Ni -2.00 3.97 1.33; Ni 2.01 3.97 1.33; Ni -2.02 0.13 -4.20; Ni 2.02 0.13 -4.20; Al 0.00 1.60 -4.39; Ni -4.09 0.59 2.28; Ni 4.09 0.59 2.28; Al -4.06 1.79 -1.64; Al 4.07 1.79 -1.64; Al 0.00 1.33 4.55; Ni 0.00 -3.90 -2.85; Al 0.00 -4.08 2.60; Ni 0.00 3.84 -2.98; Al -4.05 -1.21 -3.67; Al 4.05 -1.21 -3.67; Al -4.05 -1.38 3.64; Al 4.06 -1.38 3.64; Al 0.00 5.49 1.36; Ni 0.00 -0.45 -5.98; Ni 0.00 -0.70 5.99; Ni -2.01 2.67 5.02; Ni 2.01 2.67 5.02; Ni 0.00 -3.40 5.01; Ni 0.00 -3.24 -5.15; Al 0.00 5.92 -1.68; Al -2.02 -1.88 -5.50; Al 2.02 -1.88 -5.50; Al -4.04 1.60 -4.39; Al 4.05 1.59 -4.39; Ni -2.02 2.84 -5.14; Ni 2.02 2.84 -5.14; Al -2.03 -2.05 5.51; Al 2.03 -2.05 5.51; Al -4.04 1.34 4.57; Al 4.05 1.34 4.57; Al -2.02 0.63 6.44; Al 2.03 0.63 6.44; Al 0.00 4.03 5.52; Al -2.02 0.86 -6.50; Al 2.03 0.86 -6.50; Al 0.00 4.20 -5.51; Ni -4.04 -0.45 -5.99; Ni 4.05 -0.45 -5.98; Ni 0.00 1.99 6.97; Ni -4.05 -0.70 6.00; Ni 4.06 -0.70 6.00; Ni 0.00 2.22 -6.93; Ni 0.00 -5.96 -4.20; Ni 0.00 6.06 4.05; Al 0.00 -2.50 -7.45; Al 0.00 -2.73 7.38; Ni -2.02 -3.86 -6.92; Ni 2.03 -3.86 -6.92; Ni -2.02 -1.17 -7.88; Ni 2.03 -1.16 -7.88; Ni -2.02 -1.42 7.90; Ni 2.03 -1.42 7.90; Ni -4.04 1.99 6.97; Ni 4.05 1.99 6.97; Al 0.00 -5.22 -6.50; Al -2.02 3.34 7.39; Al 2.03 3.34 7.39; Al 0.00 0.19 -8.37; Al 0.00 -0.01 8.37; Al 0.00 -5.43 6.44; Al -2.02 3.58 -7.45; Al 2.03 3.58 -7.45; Ni -2.02 1.35 8.75; Ni 2.02 1.35 8.75; Ni 0.00 4.66 7.91; Ni -2.02 1.55 -8.87; Ni 2.03 1.55 -8.87; Ni 0.00 4.91 -7.89; Al -4.05 0.19 -8.37; Al 4.05 0.19 -8.37; Al -4.05 0.00 8.38; Al 4.05 0.00 8.38; Al 0.00 2.89 -9.33; Al 0.00 2.61 9.48; Ni 0.00 -2.00 9.69; Ni 0.00 -4.72 8.75; Ni 0.00 -4.53 -8.87; Ni 0.00 -1.83 -9.84; Al -2.02 -3.19 -9.33; Al 2.03 -3.19 -9.33; Al -2.02 -3.47 9.48; Al 2.03 -3.47 9.48; Al -2.02 -0.47 -10.24; Al 2.03 -0.47 -10.24; Al -2.02 -0.69 10.24; Al 2.03 -0.69 10.24; Ni -4.05 -2.00 9.69; Ni 4.05 -2.00 9.69; Ni 0.00 0.82 -10.75; Ni -4.05 -1.83 -9.84; Ni 4.05 -1.83 -9.84; Ni 0.00 0.39 10.89; Ni -2.02 1.99 11.07; Ni 2.03 1.99 11.07; Ni -4.04 0.82 -10.75; Ni 4.05 0.82 -10.75; Al 0.00 5.39 10.24; Ni -4.05 0.39 10.89; Ni 4.05 0.39 10.89; Al -2.02 2.27 -11.27; Al 2.03 2.27 -11.27; Al 0.00 5.61 -10.25; Ni 0.00 -4.08 11.07; Al 0.01 -3.80 -11.27; Ni -2.02 -2.40 -11.62; Ni 2.03 -2.40 -11.62; Ni 0.00 3.67 -11.62; Al 0.00 -1.71 12.18; Al 0.00 2.43 12.22; Al 0.00 -1.25 -12.53; Ni -2.02 0.22 -12.54; Ni 2.03 0.22 -12.54; Al -2.02 -3.65 12.22; Al 2.03 -3.65 12.22; Al -2.02 0.32 12.77; Al 2.03 0.32 12.77; Al -4.05 -1.71 12.18; Al 4.05 -1.71 12.18; Al 0.01 1.60 -13.00; Al -4.05 -1.25 -12.53; Al 4.05 -1.25 -12.53; Al -4.05 1.60 -12.99; Al 4.06 1.60 -13.00; Ni 0.00 -5.85 -12.54; Al 0.00 -5.76 12.77; Ni -2.02 -1.87 13.74; Ni 2.03 -1.87 13.74; Ni -2.02 2.55 13.80; Ni 2.03 2.55 13.80; Ni 0.00 -3.53 13.80; Ni 0.00 4.21 13.74"}, "run_times": ["relaxations with the learned potential PET-MAD, which propose the guest's sites, 3 runs (128 to 168 atoms): 78 to 206 s each on 16 vCPUs (AMD EPYC).", "r²SCAN relaxation, 10 runs (128 to 168 atoms): 86 to 246 s each on 8 vCPUs (AMD EPYC).", "r²SCAN single point, with a search for lower electronic states, in the DFT code (128 atoms): 30 s on one H200.", "r²SCAN single point, with a search for lower electronic states, in the DFT code, 10 runs (128 to 168 atoms): 261 to 1,918 s each on 16 vCPUs (AMD EPYC, Intel Xeon, Intel Xeon 6975P-C).", "PBEsol stresses of the perfect crystal, for its lattice, in the DFT code (2 atoms): 5 s on 16 vCPUs (AMD EPYC).", "PBEsol single point, with a search for lower electronic states, in the DFT code, 3 runs (128 to 168 atoms): 20 to 27 s each on one H200.", "PBEsol single point, with a search for lower electronic states, in the DFT code, 4 runs (128 to 168 atoms): 56 to 543 s each on 16 vCPUs (AMD EPYC).", "RPBE stresses of the perfect crystal, for its lattice, in the DFT code (2 atoms): 7 s on 16 vCPUs (AMD EPYC).", "RPBE single point, with a search for lower electronic states, in the DFT code, 2 runs (128 to 168 atoms): 21 to 24 s each on one H200.", "RPBE single point, with a search for lower electronic states, in the DFT code, 4 runs (128 to 168 atoms): 88 to 675 s each on 16 vCPUs (AMD EPYC, Intel Xeon).", "r²SCAN relaxation (168 atoms): 17 s on one H200.", "r²SCAN relaxation, 4 runs (168 atoms): 182 to 585 s each on 16 vCPUs (AMD EPYC, Intel Xeon).", "r²SCAN single point, with a search for lower electronic states, in the DFT code (168 atoms): 75 s on one H100.", "RPBE single point, with a search for lower electronic states, in the DFT code (168 atoms): 28 s on one H100."]}